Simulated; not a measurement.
{"formula": "LuNi2B2C", "space_group": "I4/mmm", "property": "the elastic constants, and the bulk, shear and Young's moduli, in a hybrid", "method": {"name": "small strains in a hybrid, starting from the crystal as relaxed in B3LYP", "program": "dft", "run_in": "B3LYP", "as_run": ["The DFT code strained the relaxed crystal in B3LYP. Its stresses are corrected for a coarse k-mesh by runs of r²SCAN. r²SCAN has next to no gap there, so that correction is rough. With unscreened exchange a metal's shear constants may be further off."], "in_general": "The crystal is strained slightly along each independent direction, in the hybrid that relaxed it and its own magnetic order. Each cell's atoms are relaxed on a coarse k-mesh, and r²SCAN's change of stress on a fine one corrects for that, except in a magnetic or correlated insulator, or where a strain nearly closes r²SCAN's gap. The moduli are Hill's means at 0 K. The DFT code relaxes the crystal and each strained cell's atoms, and gives the stresses. Our own scripts combine them and fit the constants."}, "caution": "Some of these results are doubtful; see the notes after them.", "structure": {"cell": {"a": 3.511, "c": 10.416}, "sites": [["Lu", "2a", 0, 0, 0], ["Ni", "4d", 0, 0.5, 0.25], ["B", "4e", 0, 0, 0.3577], ["C", "2b", 0, 0, 0.5]], "relaxed_in": "B3LYP", "starting_structure": "a calculated one from the Materials Project"}, "values": {"bulk_modulus_in_GPa": 183, "shear_modulus_in_GPa": 69, "Young's_modulus_in_GPa": 184}, "notes_on_the_results": {"notes": ["The DFT code strained the relaxed crystal in B3LYP. Its stresses are corrected for a coarse k-mesh by runs of r²SCAN. r²SCAN has next to no gap there, so that correction is rough. With unscreened exchange a metal's shear constants may be further off.", "Elastic constants in GPa (atoms relaxed under strains of about 2%, x along a and y in the plane of a and b): C₁₁ = 271, C₁₂ = 136, C₁₃ = 142, C₃₃ = 261, C₄₄ = 58.7, C₆₆ = 109.", "A polycrystal, by Hill's mean: bulk modulus 183 GPa, shear modulus 68.9 GPa, Young's modulus 184 GPa, Poisson's ratio 0.33.", "With 486 k-points on the coarse mesh in place of 243, the bulk and shear moduli are 182 and 64.8 GPa, and single strains' stiffnesses move by up to 18%.", "Held at the hybrid's lattice and not its own, and with its atoms relaxed, r²SCAN gives a bulk modulus of 178 GPa and a shear modulus of 70.8 GPa."], "on_the_method": {"caveats": ["With 486 k-points on the coarse mesh in place of 243, the bulk and shear moduli are 182 and 64.8 GPa, and single strains' stiffnesses move by up to 18%."]}}, "run_times": {"this_calculation": ["r²SCAN relaxation in a fixed cell for the elastic constants, 5 runs (6 atoms, 19×19×19 k-mesh): from 33 s to 3.7 min (both of those: 4 steps) on 16 vCPUs, summing to 9.1 min.", "B3LYP relaxation in a fixed cell for the elastic constants, 4 runs (6 atoms, 243 k-points): from 95 s (4 steps) to 2.0 min (5 steps) on 16 vCPUs, summing to 6.9 min.", "r²SCAN single point for the elastic constants, 8 runs (6 atoms): from 5 s (243 k-points) to 11 s (486 k-points) on 4 vCPUs (AMD EPYC), summing to 59 s.", "r²SCAN single point for the elastic constants, 4 runs (6 atoms, 19×19×19 k-mesh): 13 to 24 s each on 16 vCPUs (AMD EPYC), summing to 72 s.", "B3LYP single point for the elastic constants, 4 runs (6 atoms, 486 k-points): 52 s to 3.3 min each on 16 vCPUs, summing to 9.7 min.", "Together these used 7.2 vCPU-hours."]}}